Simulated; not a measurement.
{"formula": "V3P2", "space_group": "Pnma", "property": "relaxed structure and formation energy", "method": {"name": "r²SCAN", "program": "dft", "known_error": "On magnetic metals in our tests, it missed measured formation enthalpies by 0.08 eV per atom and volumes by 2% on average. Its competing phases and elements may have used any of our builds. Put on one zero, their energies agreed within 0.13 meV per atom in nine of ten, but about one magnetic run in fifty ended in another state."}, "notes": ["A learned potential took the relaxation's first steps, and DFT finished it. No distortion of lower symmetry was looked for, except any that an order of spins or orbitals brings, so the crystal may be unstable against one.", "The hull is built from a list of measured and predicted phases of these elements, in the same method. Most of those were relaxed by a learned potential and then loosely by DFT, which in a few left the potential's cell as it was.", "In our tests the cohesive energies of 22 transition metals missed by 0.4 eV per atom on average, and a compound carries its elements' errors in proportion.", "The states at the Fermi level are averaged over about 0.1 eV.", "A label such as V1 counts that element's sites, in the structure's order.", "The formation energy is relative to bcc V and black P (measured enthalpies usually start from red P or else from white P, which lies higher)."], "caution": "Some of these results are doubtful; see the notes after them.", "values": {"formation_energy_eV_per_atom": -0.887, "energy_above_hull_meV_per_atom": 39, "cohesive_energy_eV_per_atom": 5.04, "band_gap_eV": 0.0, "states_at_fermi_level_per_eV_per_atom": 0.62, "unenhanced_sommerfeld_coefficient_mJ_per_K2_per_mol_of_atoms": 1.46, "density_g_per_cm3": 5.5, "volume_Å3_per_atom": 12.97, "magnetic_order": "antiferromagnetic", "kind_of_order_is_decided_in_this_method": false, "net_moment_μB_per_formula_unit": 0.0, "dimensions_of_bonding": 3, "is_polar": false, "nearest_neighbours_Å": {"V–P": 2.33}, "neighbours": {"V1": "5 P (2 at 2.39, 2 at 2.40 and 1 at 2.49 Å) and 11 V at 2.81 to 3.26 Å", "V2": "5 P at 2.34 to 2.72 Å and 10 V (2 at 2.60 and 8 at 2.94 to 3.26 Å)", "V3": "5 P (1 at 2.33, 2 at 2.36 and 2 at 2.41 Å) and 9 V (2 at 2.60 and 7 at 2.94 to 3.22 Å)", "P1": "8 V at 2.40 to 2.72 Å", "P2": "7 V at 2.33 to 2.47 Å"}, "lowest_mixture_of_other_formulas": [{"formula": "V4P3", "space_group": "Cmcm", "share_of_atoms": 0.525, "formation_energy_eV_per_atom": -0.933, "structure_is_from": "the Materials Project"}, {"formula": "V12P7", "space_group": "P-6", "share_of_atoms": 0.475, "formation_energy_eV_per_atom": -0.916, "structure_is_from": "the Materials Project"}], "energy_above_that_mixture_meV_per_atom": 38}, "structure": {"cell": {"a": 9.188, "b": 3.224, "c": 8.754}, "sites": [["V", "4c", 0.0486, 0.25, 0.1212], ["V", "4c", 0.2092, 0.25, 0.7886], ["V", "4c", 0.3778, 0.25, 0.0741], ["P", "4c", 0.301, 0.25, 0.4936], ["P", "4c", 0.4622, 0.25, 0.8227]], "relaxed_in": "r²SCAN", "before_relaxation": {"source": "a calculated one from the Alexandria database", "space_group": "Pnma", "cell": {"a": 9.173, "b": 3.226, "c": 8.823}, "sites": [["V", "4c", 0.0498, 0.25, 0.1222], ["V", "4c", 0.2072, 0.25, 0.7904], ["V", "4c", 0.3786, 0.25, 0.0739], ["P", "4c", 0.3006, 0.25, 0.4936], ["P", "4c", 0.4605, 0.25, 0.8229]]}}, "notes_on_the_results": {"notes": ["Through its 5 P, V1 shares edges with 11 V, and corners with 11 V (V–P–V 132 to 145°). Through its 5 P, V2 shares a face with 1 V, edges with 7 V, and corners with 16 V (V–P–V 84 to 149°). Through its 5 P, V3 shares a face with 1 V, edges with 8 V, and corners with 13 V (V–P–V 130 to 140°).", "The crystal lies 39 meV per atom above another structure of this formula, one built by analogy with a form of V₃As₂, in space group P4/m. That structure has a formation energy of −0.926 eV per atom and 13.1 Å³ per atom, and is listed with 20 atoms in its primitive cell. On its own mesh of k-points, that structure's gap is zero in r²SCAN (a full calculation may find another magnetic order, and a gap that differs by about 1 eV).", "The magnetic order is undecided, since the lowest states are too close to rank with confidence. DFT often gives a metal weak moments that the real one lacks, so this one's may not be real."]}, "run_times": {"relaxation_and_ground_state": ["The learned potential PET-OMat, first guess at the structure, which DFT may not use (20 atoms): 11 s on 4 vCPUs (Intel Xeon).", "r²SCAN single point, 3 runs (20 atoms): from 20 s (192 k-points, light settings) to 29 s (40 k-points, spin-polarised) on 4 vCPUs (Intel Xeon), summing to 76 s.", "r²SCAN single point, 61 runs: from 19 s to 2.1 min (both of those: 20 atoms, 192 k-points, spin-polarised, light settings) on 16 vCPUs (Intel Xeon), summing to 54 min.", "r²SCAN relaxation, 4 runs (20 atoms): from 22 s (144 k-points, 7 steps) to 2.6 min (352 k-points, spin-polarised, 6 steps) on 16 vCPUs (Intel Xeon), summing to 4.9 min.", "r²SCAN single point with band energies (20 atoms, 352 k-points, bands at 179 k-points, spin-polarised): 3.1 min on 16 vCPUs (Intel Xeon).", "Together these used 17 vCPU-hours."]}}